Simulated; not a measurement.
{"formula": "BaSrAg2", "space_group": "Amm2", "property": "Bader charges", "method": {"name": "r²SCAN, with Bader's analysis of the density", "program": "our DFT code", "known_error": "In our tests on over 100 crystals, our DFT code's and VASP's mean charges of an element differed by 0.01 e in the median, and by about 0.3 e at most, in perchlorates, where our DFT code's match a calculation with all the electrons."}, "notes": ["A Bader charge is not an oxidation state: in a salt it's usually smaller, and in an alloy it also counts how the atoms share the space.", "Our own script averages the atoms' charges, and gives any maximum of the density on a bond between two like atoms of a non-metal or metalloid to those atoms.", "Electrons between the atoms, as in an electride, count as an atom's unless the density has a maximum there."], "structure": {"cell": {"a": 4.864, "b": 4.571, "c": 12.269}, "sites": [["Ba", "2a", 0, 0, 0], ["Sr", "2b", 0.5, 0, 0.2774], ["Ag", "2a", 0, 0, 0.7111], ["Ag", "2b", 0.5, 0, 0.5787]], "relaxed_in": "r²SCAN", "starting_structure": "a calculated one from the Alexandria database"}, "values": {"mean_charges_e": {"Ba": 1.12, "Sr": 1.27, "Ag": -1.19}, "mean_basin_volumes_Å3": {"Ba": 32.7, "Sr": 24.9, "Ag": 39.4}}, "ground_state": {"method": "r²SCAN", "program": "our DFT code", "energy_above_hull_meV_per_atom": 8, "magnetic_order": "none"}, "run_times": {"this_property": ["Our DFT code, r²SCAN single point with Bader charges (4 atoms, 1,600 k-points): 48 s on 4 vCPUs (AMD EPYC)."]}}